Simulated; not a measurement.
{"formula": "RuO4", "space_group": "P-43n", "property": "relaxed structure and formation energy", "method": {"name": "r²SCAN+rVV10", "program": "dft", "known_error": "On crystals of molecules or chains in our tests, it missed measured formation enthalpies by 0.07 eV per atom and volumes by 3% on average. Its competing phases and elements may have used any of our builds. Put on one zero, their energies agreed within 0.13 meV per atom in nine of ten, but about one magnetic run in fifty ended in another state."}, "notes": ["A learned potential took the relaxation's first steps, and DFT finished it. No distortion of lower symmetry was looked for, except any that an order of spins or orbitals brings, so the crystal may be unstable against one.", "The hull is built from a list of measured and predicted phases of these elements, in the same method. Most of those were relaxed by a learned potential and then loosely by DFT, which in a few left the potential's cell as it was.", "In our tests the cohesive energies of 22 transition metals missed by 0.4 eV per atom on average, and a compound carries its elements' errors in proportion.", "The cohesive energy is relative to free atoms, and not to free molecules.", "A label such as Ru1 counts that element's sites, in the structure's order.", "The formation energy is relative to hcp Ru and O₂ molecules.", "In a crystal of molecules, the gap in r²SCAN+rVV10 was typically 35 to 45% narrower than by G₀W₀ in our tests."], "values": {"formation_energy_eV_per_atom": -0.685, "energy_above_hull_meV_per_atom": 88, "cohesive_energy_eV_per_atom": 4.3, "band_gap_eV": 2.63, "gap_is_direct": true, "least_direct_gap_eV": 2.63, "density_g_per_cm3": 3.82, "volume_Å3_per_atom": 14.34, "magnetic_order": "none", "dimensions_of_bonding": 0, "is_polar": false, "nearest_neighbours_Å": {"Ru–O": 1.68}, "neighbours": {"Ru1": "4 O at 1.68 Å [RuO₄ tetrahedron]", "Ru2": "4 O at 1.68 Å [RuO₄ tetrahedron]", "O1": "1 Ru at 1.68 Å", "O2": "1 Ru at 1.68 Å"}, "lowest_mixture_of_other_formulas": [{"formula": "Ru2O5", "space_group": "C2/c", "share_of_atoms": 0.7, "formation_energy_eV_per_atom": -1.075, "structure_is_from": "Alexandria"}, {"formula": "O2", "space_group": "C2/m", "share_of_atoms": 0.3, "formation_energy_eV_per_atom": -0.068, "structure_is_from": "the Materials Project"}], "energy_above_that_mixture_meV_per_atom": 88}, "measured": ["Measured on RuO4 (monoclinic, C2/c): density 3.29 g/cm³ (relative density).", "Measured on RuO4 (monoclinic, C2/c): density 3.29 g/cm³ (298 K).", "Measured on RuO4 (phase not stated): formation enthalpy -241 kJ/mol (298 K).", "Measured on RuO4 (phase not stated): formation enthalpy -239.3 kJ/mol."], "structure": {"cell": {"a": 8.308}, "sites": [["Ru", "2a", 0, 0, 0], ["Ru", "6c", 0.25, 0.5, 0], ["O", "8e", 0.117, 0.117, 0.117], ["O", "24i", 0.1164, 0.3664, 0.3819]], "relaxed_in": "r²SCAN+rVV10", "before_relaxation": {"source": "a calculated one from the Materials Project", "space_group": "P-43n", "cell": {"a": 8.467}, "sites": [["Ru", "2a", 0, 0, 0], ["Ru", "6c", 0.25, 0.5, 0], ["O", "8e", 0.1152, 0.1152, 0.1152], ["O", "24i", 0.1153, 0.3647, 0.3846]]}}, "notes_on_the_results": {"notes": ["The strongest bonds, judged by their lengths, form separate RuO₄ groups, and the shortest contact between those is O–O at 2.94 Å.", "Another structure of this formula, one from the Materials Project in space group C2/c, lies 1 meV per atom above the crystal, which counts as a tie, and has nearly the same volume.", "The relaxed crystal is itself among the listed phases, one from the Materials Project, and the Materials Project or the COD lists a sample in its space group.", "No moments survive from a start with parallel spins.", "The band gap is direct, at Γ."]}, "run_times": {"relaxation_and_ground_state": ["The learned potential PET-MAD, first guess at the structure, which DFT may not use (40 atoms): 12 s on 4 vCPUs (Intel Xeon).", "r²SCAN+rVV10 single point (40 atoms, 3×3×3 k-mesh, spin-polarised): 27 s on 4 vCPUs (AMD EPYC 9R45).", "r²SCAN+rVV10 relaxation (40 atoms, 3×3×3 k-mesh, 7 steps): 44 s on 4 vCPUs (Intel Xeon 6975P-C).", "r²SCAN+rVV10 relaxation (40 atoms, 5×5×5 k-mesh, 2 steps): 10 s on 16 vCPUs (AMD EPYC).", "r²SCAN+rVV10 single point with band energies (40 atoms, 3×3×3 k-mesh, bands at 26 k-points): 16 s on 16 vCPUs (AMD EPYC).", "r²SCAN+rVV10 single point with band energies (40 atoms, 3×3×3 k-mesh, bands at 3 k-points): 3 s on one H100 GPU.", "Together these used 12 vCPU-minutes and 3 s of an H100."]}}